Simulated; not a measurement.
{"formula": "La2MgZnSe5", "space_group": "Cmc2_1", "property": "infrared spectrum", "method": {"name": "r²SCAN, from the harmonic vibrations at Γ and the Born charges", "program": "dft", "known_error": "In our tests of r²SCAN on 200 measured infrared and Raman lines of 41 crystals, half of the frequencies were within 1.6% and nine in ten within 7%, soft ones worst, but no intensity was compared with a measurement."}, "notes": ["By symmetry, the optical modes are 9A2, seen in Raman spectra alone; and 17A1 + 8B1 + 17B2, seen in both Raman and infrared spectra.", "Only a few kinds of bond are examined in naming a mode's motion, so it may also stretch others.", "The lines are at their harmonic, transverse frequencies. Stability away from Γ wasn't calculated. Intensities are areas, averaged over directions and for a mole of the formula as it's written. A relative one has the largest as 100, and is null where symmetry forbids the line. Brackets give the direction of the field that is absorbed. Only the main shares of the kinetic energy are given.", "The remaining notes are on the crystal's structure and ground state.", "The gap in r²SCAN is typically 20 to 30% too narrow, by our tests."], "structure": {"cell": {"a": 4.119, "b": 17.619, "c": 12.137}, "sites": [["La", "4a", 0, 0.1149, 0], ["La", "4a", 0, 0.1319, 0.3837], ["Mg", "4a", 0, 0.2036, 0.6749], ["Zn", "4a", 0, 0.4423, 0.2339], ["Se", "4a", 0, 0.0483, 0.63], ["Se", "4a", 0, 0.2882, 0.0246], ["Se", "4a", 0, 0.3115, 0.33], ["Se", "4a", 0, 0.3544, 0.6871], ["Se", "4a", 0, 0.4969, 0.9118]], "relaxed_in": "r²SCAN", "starting_structure": "a calculated one from the Alexandria database"}, "values": {"infrared_active_lines": 42, "strongest_line_cm-1": 176, "its_intensity_km_per_mol": 512, "total_intensity_km_per_mol": 2937, "highest_polar_longitudinal_frequency_cm-1": 264, "lines": [{"frequency_cm-1": 49, "symmetry": "A1 (∥ c)", "relative_intensity": 0, "raman_active": true, "kinetic_energy": "La 58%, Se 36%"}, {"frequency_cm-1": 54, "symmetry": "A2", "relative_intensity": null, "raman_active": true, "kinetic_energy": "La 54%, Se 37%"}, {"frequency_cm-1": 57, "symmetry": "A1 (∥ c)", "relative_intensity": 4, "raman_active": true, "kinetic_energy": "Se 53%, Zn 29%"}, {"frequency_cm-1": 60, "symmetry": "B2 (∥ b)", "relative_intensity": 0, "raman_active": true, "kinetic_energy": "La 71%, Se 24%"}, {"frequency_cm-1": 69, "symmetry": "B1 (∥ a)", "relative_intensity": 0, "raman_active": true, "kinetic_energy": "Se 45%, Zn 41%"}, {"frequency_cm-1": 69, "symmetry": "A2", "relative_intensity": null, "raman_active": true, "kinetic_energy": "Se 45%, Zn 35%, La 18%"}, {"frequency_cm-1": 74, "symmetry": "A2", "relative_intensity": null, "raman_active": true, "kinetic_energy": "La 69%, Se 26%"}, {"frequency_cm-1": 75, "symmetry": "B2 (∥ b)", "relative_intensity": 4, "raman_active": true, "kinetic_energy": "Zn 40%, Se 37%, La 23%"}, {"frequency_cm-1": 78, "symmetry": "A1 (∥ c)", "relative_intensity": 3, "raman_active": true, "kinetic_energy": "Se 47%, Zn 33%, La 17%"}, {"frequency_cm-1": 83, "symmetry": "B1 (∥ a)", "relative_intensity": 0, "raman_active": true, "kinetic_energy": "La 82%, Se 17%"}, {"frequency_cm-1": 86, "symmetry": "A1 (∥ c)", "relative_intensity": 0, "raman_active": true, "kinetic_energy": "Se 42%, La 34%, Zn 21%"}, {"frequency_cm-1": 89, "symmetry": "B2 (∥ b)", "relative_intensity": 15, "raman_active": true, "kinetic_energy": "Se 46%, La 36%, Zn 16%"}, {"frequency_cm-1": 89, "symmetry": "B1 (∥ a)", "relative_intensity": 8, "raman_active": true, "kinetic_energy": "Se 67%, La 23%"}, {"frequency_cm-1": 91, "symmetry": "A2", "relative_intensity": null, "raman_active": true, "kinetic_energy": "Se 84%"}, {"frequency_cm-1": 93, "symmetry": "B2 (∥ b)", "relative_intensity": 0, "raman_active": true, "kinetic_energy": "Se 54%, Zn 34%"}, {"frequency_cm-1": 101, "symmetry": "A1 (∥ c)", "relative_intensity": 12, "raman_active": true, "kinetic_energy": "Se 63%, La 34%"}, {"frequency_cm-1": 103, "symmetry": "B2 (∥ b)", "relative_intensity": 0, "raman_active": true, "kinetic_energy": "La 53%, Se 38%"}, {"frequency_cm-1": 109, "symmetry": "A2", "relative_intensity": null, "raman_active": true, "kinetic_energy": "Se 86%"}, {"frequency_cm-1": 110, "symmetry": "B2 (∥ b)", "relative_intensity": 14, "raman_active": true, "kinetic_energy": "Se 57%, La 35%"}, {"frequency_cm-1": 114, "symmetry": "B1 (∥ a)", "relative_intensity": 5, "raman_active": true, "kinetic_energy": "Se 97%"}, {"frequency_cm-1": 115, "symmetry": "A1 (∥ c)", "relative_intensity": 6, "raman_active": true, "kinetic_energy": "Se 57%, La 39%"}, {"frequency_cm-1": 115, "symmetry": "B2 (∥ b)", "relative_intensity": 3, "raman_active": true, "kinetic_energy": "Se 74%, La 21%"}, {"frequency_cm-1": 122, "symmetry": "A1 (∥ c)", "relative_intensity": 20, "raman_active": true, "kinetic_energy": "Se 52%, La 42%"}, {"frequency_cm-1": 124, "symmetry": "A2", "relative_intensity": null, "raman_active": true, "kinetic_energy": "Se 71%, La 21%"}, {"frequency_cm-1": 125, "symmetry": "A1 (∥ c)", "relative_intensity": 8, "raman_active": true, "kinetic_energy": "Se 59%, La 40%"}, {"frequency_cm-1": 128, "symmetry": "B1 (∥ a)", "relative_intensity": 17, "raman_active": true, "kinetic_energy": "Se 83%"}, {"frequency_cm-1": 129, "symmetry": "A1 (∥ c)", "relative_intensity": 62, "raman_active": true, "kinetic_energy": "Se 73%, La 25%"}, {"frequency_cm-1": 136, "symmetry": "B2 (∥ b)", "relative_intensity": 19, "raman_active": true, "kinetic_energy": "Se 64%, La 30%"}, {"frequency_cm-1": 136, "symmetry": "B1 (∥ a)", "relative_intensity": 52, "raman_active": true, "kinetic_energy": "Se 61%, La 32%"}, {"frequency_cm-1": 137, "symmetry": "A2", "relative_intensity": null, "raman_active": true, "kinetic_energy": "Se 66%, La 30%"}, {"frequency_cm-1": 142, "symmetry": "B2 (∥ b)", "relative_intensity": 2, "raman_active": true, "kinetic_energy": "Se 83%"}, {"frequency_cm-1": 147, "symmetry": "B2 (∥ b)", "relative_intensity": 49, "raman_active": true, "kinetic_energy": "Se 74%"}, {"frequency_cm-1": 152, "symmetry": "A1 (∥ c)", "relative_intensity": 0, "raman_active": true, "kinetic_energy": "Se 62%, La 30%"}, {"frequency_cm-1": 153, "symmetry": "B2 (∥ b)", "relative_intensity": 8, "raman_active": true, "kinetic_energy": "Se 83%"}, {"frequency_cm-1": 159, "symmetry": "B2 (∥ b)", "relative_intensity": 21, "raman_active": true, "kinetic_energy": "Se 81%"}, {"frequency_cm-1": 165, "symmetry": "A1 (∥ c)", "relative_intensity": 0, "raman_active": true, "kinetic_energy": "Se 86%"}, {"frequency_cm-1": 169, "symmetry": "A1 (∥ c)", "relative_intensity": 0, "raman_active": true, "kinetic_energy": "Se 81%, La 17%"}, {"frequency_cm-1": 175, "symmetry": "A1 (∥ c)", "relative_intensity": 1, "raman_active": true, "kinetic_energy": "Se 91%"}, {"frequency_cm-1": 176, "symmetry": "B1 (∥ a)", "relative_intensity": 100, "raman_active": true, "kinetic_energy": "Mg 73%, Se 26%"}, {"frequency_cm-1": 177, "symmetry": "B2 (∥ b)", "relative_intensity": 5, "raman_active": true, "kinetic_energy": "Se 86%"}, {"frequency_cm-1": 181, "symmetry": "A2", "relative_intensity": null, "raman_active": true, "kinetic_energy": "Mg 68%, Se 31%"}, {"frequency_cm-1": 186, "symmetry": "A1 (∥ c)", "relative_intensity": 2, "raman_active": true, "kinetic_energy": "Se 84%"}, {"frequency_cm-1": 189, "symmetry": "B2 (∥ b)", "relative_intensity": 0, "raman_active": true, "kinetic_energy": "Se 79%, La 19%"}, {"frequency_cm-1": 219, "symmetry": "A1 (∥ c)", "relative_intensity": 29, "raman_active": true, "kinetic_energy": "Mg 80%"}, {"frequency_cm-1": 225, "symmetry": "A1 (∥ c)", "relative_intensity": 29, "raman_active": true, "kinetic_energy": "Zn 36%, Mg 32%, Se 30%", "motion": "stretches Zn–Se"}, {"frequency_cm-1": 226, "symmetry": "B2 (∥ b)", "relative_intensity": 35, "raman_active": true, "kinetic_energy": "Mg 57%, Se 25%, Zn 17%"}, {"frequency_cm-1": 232, "symmetry": "A2", "relative_intensity": null, "raman_active": true, "kinetic_energy": "Se 54%, Zn 46%", "motion": "stretches Zn–Se"}, {"frequency_cm-1": 233, "symmetry": "B1 (∥ a)", "relative_intensity": 16, "raman_active": true, "kinetic_energy": "Se 53%, Zn 47%", "motion": "stretches Zn–Se"}, {"frequency_cm-1": 241, "symmetry": "A1 (∥ c)", "relative_intensity": 8, "raman_active": true, "kinetic_energy": "Mg 62%, Zn 20%, Se 17%"}, {"frequency_cm-1": 244, "symmetry": "B2 (∥ b)", "relative_intensity": 11, "raman_active": true, "kinetic_energy": "Mg 62%, Se 18%, Zn 16%"}, {"frequency_cm-1": 261, "symmetry": "B2 (∥ b)", "relative_intensity": 1, "raman_active": true, "kinetic_energy": "Mg 45%, Se 27%, Zn 26%", "motion": "stretches Zn–Se"}]}, "ground_state": {"method": "r²SCAN", "program": "dft", "energy_above_hull_meV_per_atom": 17, "magnetic_order": "none"}, "notes_on_the_results": {"notes": ["The Born charges, as means over directions and each element's atoms, are 4.24 for La, 2.44 for Mg, 2.02 for Zn and −2.59 for Se. A line's dipole needn't follow from the mean Born charges, since their principal values run from −3.46 to −1.82 for Se."]}, "run_times": {"this_property": ["r²SCAN DFPT Γ-point phonons, permittivity and Born charges with their ground state (18 atoms, 40 k-points, further k-points of its own for the field's response): 5.0 min on 16 vCPUs (Intel Xeon)."]}}